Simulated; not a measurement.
{"formula": "LiGd2Ru", "space_group": "Fm-3m", "property": "optical response and colour of a metal", "method": {"name": "r²SCAN", "program": "dft", "known_error": "In our tests on 21 metals, its reflectance near 633 nm missed the measured one by 4 percentage points in the median, but by 19 to 28 in copper, TiN and AuAl₂, and in an earlier test by 38 in VN."}, "notes": ["The spectrum is that of independent particles, without local fields or spin–orbit coupling. The free electrons' damping isn't calculated, but taken as 0.1 eV. The transitions between bands are smeared by 0.1 eV, and their lifetimes, which would smooth peaks and dips, are left out.", "A reflectance is a flat surface's at normal incidence, and the colour is that of its mirror reflection in daylight. They and ε are means over polarisations. The film is free-standing and has that mean ε, and the sunlight is AM1.5G. The sphere is far smaller than the wavelength, and a value for a range is a mean over photon energy.", "These are the figures of the magnetic order that is given, and can change much with that order. The plasma energy and colour can be far off if the moments are false. r²SCAN misplaces the f levels of Gd, so the transitions from or to them are unreliable.", "The lowest plasmon is taken as the first energy at which ε₁ rises through zero with an ε₂ under 2, or under 5 if that zero is sharp. The strongest peak of energy loss can lie far higher. Over 8 eV ε₁ often grazes zero, so the plasmon can be many eV wide, and another zero could have counted. Its energy hasn't been tested against measurement.", "The remaining notes are on the crystal's structure and ground state.", "r²SCAN can give a metal moments that are too large, or that the real one lacks, and can choose the wrong order."], "structure": {"cell": {"a": 7}, "sites": [["Li", "4a", 0, 0, 0], ["Gd", "8c", 0.25, 0.25, 0.25], ["Ru", "4b", 0.5, 0.5, 0.5]], "relaxed_in": "r²SCAN", "starting_structure": "a calculated one from the Materials Project"}, "values": {"unscreened_plasma_energy_of_free_electrons_eV": 3.91, "lowest_plasmon_eV": 10.68, "interband_onset_eV": null, "reflectance_percent": {"450 nm": 43, "550 nm": 48, "633 nm": 50, "650 nm": 51}, "permittivity_at_633_nm": {"ε1": 0.87, "ε2": 17}, "interband_ε2": {"0.5 eV": 42, "0.75 eV": 34, "1 eV": 30, "1.25 eV": 20, "1.5 eV": 15, "2 eV": 16, "3 eV": 12, "5 eV": 7.7}, "colour_CIELAB": {"L*": 75, "a*": -2, "b*": 5, "C*": 5}, "sunlight_absorbed_by_an_opaque_piece_percent": 47, "daylight_through_a_10_nm_film_percent": 29, "absorption_of_a_small_sphere_in_water_um2_per_um3": {"400 to 700 nm": 17, "700 to 1350 nm": 7.1}, "mean_interband_ε2_from_800_to_2500_nm": 27}, "ground_state": {"method": "r²SCAN", "program": "dft", "energy_above_hull_meV_per_atom": 16, "magnetic_order": "ferromagnetic"}, "notes_on_the_results": {"notes": ["The mean ε₁ first rises through zero at 1.48 eV, but with an ε₂ of 16 that is too damped to count as a plasmon. The lowest zero that is sharp, or has little loss, is the plasmon at 10.68 eV.", "Up to 8 eV, the mean ε₂ of the transitions between bands has a local peak of 15 at 3.6 eV. It is already over 1 at 0.3 eV, the lowest energy that is looked at, so no onset is given. A clear window, in which it stays under 1 just above the plasmon, is looked for only where the plasmon lies under 5 eV.", "The absorption of a small sphere of it in water has no strong, clear peak between 0.5 and 5 eV, but rises to 69 μm² per μm³ by 5 eV. The sphere's plasmon needs ε₁ near −3.5 and a small ε₂."]}, "run_times": {"this_property": ["r²SCAN single point with independent-particle optics (4 atoms, 14×14×14 k-mesh, 90 bands, k·p interpolation between the k-points, spin-polarised): 84 s on 4 vCPUs (Intel Xeon)."]}}